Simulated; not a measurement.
{"formula": "Cu3P11", "space_group": "Cm", "property": "piezoelectric response", "method": {"name": "r²SCAN, from the Berry phases and stresses of strained cells, the Born charges and the vibrations at Γ, at 0 K", "program": "dft", "known_error": "In our tests of r²SCAN on three crystals like wurtzite, d₃₃ was 2 to 20% from the measured one, and a soft crystal's coefficients, or those whose electrons' and atoms' parts largely cancel, can be much further off."}, "notes": ["The coefficients are the independent ones of one domain, in Voigt's notation, with x along a and y in the plane of a and b. e is for a held strain, and d for a free crystal. Both change sign in the inverted crystal."], "values": {"largest_longitudinal_e_C_per_m2": 0.26, "largest_longitudinal_d_pC_per_N": 2.2, "largest_shear_d_pC_per_N": 3.6, "size_of_hydrostatic_d_pC_per_N": 1.0, "largest_longitudinal_g_mV_m_per_N": 18.6, "largest_thickness_coupling_k2_percent": 0.4, "largest_shear_thickness_coupling_k2_percent": 0.5, "largest_clamped_film_e31f_C_per_m2": 0.17, "largest_harvesting_figure_GPa": 0.28, "e_C_per_m2": {"e11": -0.09, "e12": 0.01, "e13": -0.02, "e15": -0.08, "e24": -0.03, "e26": 0.09, "e31": -0.07, "e32": 0.02, "e33": 0.26, "e35": -0.01}, "d_pC_per_N": {"d11": -0.7, "d12": 0.1, "d13": 0.2, "d15": -1.2, "d24": -0.4, "d26": 1.6, "d31": -1.3, "d32": 0.1, "d33": 2.2, "d35": -0.6}, "elastic_constants_GPa": {"C11": 125, "C12": 36.7, "C13": 47.5, "C22": 169, "C23": 24.1, "C33": 154, "C44": 49.6, "C55": 60.5, "C66": 57.9, "C15": 12.0, "C25": -12.6, "C35": 18.7, "C46": -6.3}}, "structure": {"cell": {"a": 12.616, "b": 7.239, "c": 6.336, "beta": 119.44}, "sites": [["Cu", "2a", 0, 0, 0], ["Cu", "2a", 0.2878, 0, 0.5656], ["Cu", "2a", 0.5789, 0, 0.3892], ["P", "2a", 0.0808, 0, 0.4247], ["P", "2a", 0.4724, 0, 0.9547], ["P", "2a", 0.7988, 0, 0.6075], ["P", "4b", 0.018, 0.2535, 0.5199], ["P", "4b", 0.0679, 0.2624, 0.9092], ["P", "4b", 0.2573, 0.3433, 0.0419], ["P", "4b", 0.3245, 0.2651, 0.4191]], "relaxed_in": "r²SCAN", "starting_structure": "a calculated one from the Open Quantum Materials Database"}, "ground_state": {"method": "r²SCAN", "program": "dft", "energy_above_hull_meV_per_atom": 22, "magnetic_order": "none"}, "notes_on_the_results": {"notes": ["The longitudinal e is largest in size along (x, y, z) = (−0.03, 0.00, 1.00), at +0.26 C/m². Of that, +0.08 comes from the electrons with the atoms held, and +0.18 from the atoms' shifts, to which the vibration at 244 cm⁻¹ (95% P, by kinetic energy) gives +0.13.", "A plate's most nearly longitudinal thickness vibration has a coupling k² of up to 0.4%, with the plate's normal along (x, y, z) = (−0.15, 0.00, 0.99). Along it, the static permittivity with the cell held is 13.0, and the stiffness against stretching is 144 GPa. A shear thickness vibration's k² is up to 0.5%, with the normal along (x, y, z) = (0.53, 0.00, 0.85). Its motion is along (x, y, z) = (0.84, 0.00, −0.55), with an e of 0.17 C/m² in size and a stiffness at zero field of 46.2 GPa. The static permittivity along that normal is 13.4.", "In a film that its substrate holds in the plane, the transverse coefficient e₃₁,f, which is the charge on its faces for a stretch in the plane, is up to 0.17 C/m² in size, with the film's normal along (x, y, z) = (−0.85, 0.00, 0.53). With that normal, e₃₁,f is +0.17 C/m² for a stretch along (x, y, z) = (0.53, 0.00, 0.85), against 0.00 for one across that. Of the +0.17, +0.15 comes from the electrons with the atoms held, and +0.02 from the atoms' shifts. The harvesting figure e₃₁,f²/ε is up to 0.28 GPa, with the normal along (x, y, z) = (−0.85, 0.00, 0.53), where the film's relative permittivity is 12.2.", "In size, the largest longitudinal d is 2.2 pC/N, along (x, y, z) = (−0.03, 0.00, 1.00). The largest voltage coefficient g of a plate with electrodes on its faces, which is d over the free crystal's permittivity, both along its normal, is 18.6 mV m/N, along (x, y, z) = (−0.05, 0.00, 1.00). The largest shear coefficient of any cut is 3.6 pC/N in size, with the field along (x, y, z) = (0.54, 0.00, 0.84), and the shear in a plane that contains the field. The hydrostatic coefficient, which is the polarisation that an equal pressure on all sides gives, is 1.0 pC/N in size.", "The remaining notes are on the crystal's structure and ground state.", "At its size, the gap in r²SCAN is typically 20 to 40% too narrow, by our tests, and can be under half the real one."]}, "run_times": {"this_property": ["r²SCAN DFPT Γ-point phonons, permittivity and Born charges with their ground state (14 atoms, 105 k-points, 340-point k-mesh for the density and further k-points of its own for the field's response): 4.1 min on 16 vCPUs (Intel Xeon).", "r²SCAN single point with Berry-phase polarisation, 5 runs (14 atoms, 150 k-points): 48 to 53 s each on 4 vCPUs (Intel Xeon), summing to 4.2 min.", "r²SCAN single point with Berry-phase polarisation, 4 runs (14 atoms, 150 k-points): 11 to 26 s each on 16 vCPUs, summing to 66 s.", "Together these used 1.7 vCPU-hours."]}}